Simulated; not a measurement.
{"formula": "Ca2Au3Al4Si2", "space_group": "Cmmm", "property": "relaxed structure and formation energy", "method": {"name": "r²SCAN", "program": "our DFT code", "known_error": "On alloys and other crystals with few anions or none in our tests, it missed measured formation enthalpies by 0.05 eV per atom and volumes by 1.5% on average. Its competing phases and elements may have used any of our builds. Put on one zero, their energies agreed within 0.13 meV per atom in nine of ten, but about one magnetic run in fifty ended in another state."}, "notes": ["A learned potential took the relaxation's first steps, and DFT finished it. No distortion of lower symmetry was looked for, except any that an order of spins or orbitals brings, so the crystal may be unstable against one.", "The values with spin–orbit coupling rest on a further run, with no atom moved. All the others leave it out. In our tests on six compounds, our DFT code and VASP differed by 0.01 eV per atom on average in the coupling's effect on the formation energy.", "The hull is built from a list of measured and predicted phases of these elements, in the same method. Most of those were relaxed by a learned potential and then loosely by DFT, which in a few left the potential's cell as it was.", "In our tests the cohesive energies of 22 transition metals missed by 0.4 eV per atom on average, and a compound carries its elements' errors in proportion.", "The states at the Fermi level are averaged over about 0.1 eV.", "A label such as Au1 counts that element's sites, in the structure's order.", "The formation energy is relative to fcc Ca, fcc Au, fcc Al and diamond Si.", "Our list of phases has no other structure of this formula, so none was compared."], "values": {"formation_energy_eV_per_atom": -0.62, "energy_above_hull_meV_per_atom": 0, "cohesive_energy_eV_per_atom": 4.09, "band_gap_eV": 0.0, "states_at_fermi_level_per_eV_per_atom": 0.34, "unenhanced_sommerfeld_coefficient_mJ_per_K2_per_mol_of_atoms": 0.79, "density_g_per_cm3": 6.45, "volume_Å3_per_atom": 19.53, "magnetic_order": "none", "formation_energy_with_spin_orbit_eV_per_atom": -0.651, "band_gap_with_spin_orbit_eV": 0.0, "states_at_fermi_level_with_spin_orbit_per_eV_per_atom": 0.32, "dimensions_of_bonding": 3, "is_polar": false, "nearest_neighbours_Å": {"Si–Si": 2.4, "Au–Si": 2.44, "Au–Al": 2.58, "Ca–Si": 3.18}, "neighbours": {"Ca": "6 Si (4 at 3.18 and 2 at 3.25 Å), 4 Au at 3.23 Å and 4 Al (2 at 3.43 and 2 at 3.59 Å)", "Au1": "8 Al (4 at 2.58 and 4 at 2.61 Å) [cube]", "Au2": "1 Si at 2.44 Å, 4 Al (2 at 2.58 and 2 at 2.61 Å) and 4 Ca at 3.23 Å", "Al1": "4 Au (2 at 2.58 and 2 at 2.61 Å), 5 Al (4 at 2.96 and 1 at 3.16 Å) and 2 Ca at 3.43 Å", "Al2": "4 Au (2 at 2.58 and 2 at 2.61 Å), 5 Al (1 at 2.95 and 4 at 2.96 Å) and 2 Ca at 3.59 Å", "Si": "2 Si at 2.40 Å, 1 Au at 2.44 Å and 6 Ca (4 at 3.18 and 2 at 3.25 Å)"}, "lowest_mixture_of_other_formulas": [{"formula": "CaAu4Al8Si", "space_group": "I4/mmm", "share_of_atoms": 0.369, "formation_energy_eV_per_atom": -0.535, "structure_is_by_analogy": true}, {"formula": "Ca4Au9Al13", "space_group": "P-6m2", "share_of_atoms": 0.305, "formation_energy_eV_per_atom": -0.639, "structure_is_by_analogy": true}, {"formula": "Ca2AuSi3", "space_group": "Fmmm", "share_of_atoms": 0.281, "formation_energy_eV_per_atom": -0.688, "structure_is_by_analogy": true}, {"formula": "CaAuSi", "space_group": "Imm2", "share_of_atoms": 0.044, "formation_energy_eV_per_atom": -0.744, "structure_is_from": "OQMD"}], "energy_above_that_mixture_meV_per_atom": -1}, "structure": {"cell": {"a": 4.069, "b": 24.568, "c": 4.299}, "sites": [["Ca", "4i", 0, 0.1769, 0], ["Au", "2a", 0, 0, 0], ["Au", "4j", 0, 0.3754, 0.5], ["Al", "4i", 0, 0.4357, 0], ["Al", "4j", 0, 0.06, 0.5], ["Si", "4j", 0, 0.2759, 0.5]], "relaxed_in": "r²SCAN", "before_relaxation": {"source": "a calculated one, made by putting other elements into a structure from the Materials Project or the Crystallography Open Database and relaxing it with the learned potential PET-OMat", "space_group": "Cmmm", "cell": {"a": 4.178, "b": 24.466, "c": 4.296}, "sites": [["Ca", "4i", 0, 0.1795, 0], ["Au", "2a", 0, 0, 0], ["Au", "4j", 0, 0.376, 0.5], ["Al", "4i", 0, 0.4364, 0], ["Al", "4j", 0, 0.0612, 0.5], ["Si", "4j", 0, 0.275, 0.5]]}}, "notes_on_the_results": {"notes": ["The relaxed crystal is itself among the listed phases, one built by analogy with a form of Th₂Au₃Al₄Si₂.", "No moments survive from a start with parallel spins."]}, "run_times": {"relaxation_and_ground_state": ["The learned potential PET-MAD, first guess at the structure, which DFT may not use (11 atoms): 9 s on 4 vCPUs (AMD EPYC).", "Our DFT code, r²SCAN single point, 3 runs (11 atoms): from 12 s (160 k-points, light settings) to 20 s (160 k-points, spin-polarised, light settings) on 4 vCPUs (AMD EPYC), summing to 47 s.", "Our DFT code, r²SCAN single point (11 atoms, 480 k-points): 9 s on 16 vCPUs (AMD EPYC).", "Our DFT code, r²SCAN relaxation, 2 runs (11 atoms, 5 steps): 12 s (243 k-points) and 14 s (480 k-points) on 16 vCPUs (AMD EPYC).", "Our DFT code, r²SCAN single point with band energies (11 atoms, 200 k-points, bands at 254 k-points): 16 s on 16 vCPUs (AMD EPYC).", "Our DFT code, r²SCAN single point with density of states (11 atoms, 100 k-points, 800-point k-mesh for the density of states): 12 s on 16 vCPUs (AMD EPYC).", "Our DFT code, r²SCAN+SOC single point with density of states (11 atoms, 100 k-points, 800-point k-mesh for the density of states): 26 s on 16 vCPUs (AMD EPYC).", "Together these used 27 vCPU-minutes."]}}